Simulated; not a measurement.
{"material": "amorphous Sn₅₁Ga₃₀Hf₁₉ oxide", "family": "amorphous oxide semiconductors", "design": {"base": "Sn", "second": "Hf", "second_percent": 19, "third": "Ga", "third_percent": 30, "fourth": null, "fourth_percent": 0}, "nominal_atomic_percent": {"Ga": 10.53, "Hf": 6.67, "O": 64.91, "Sn": 17.89}, "method": "One cell of this glass, which learned potentials quenched from the melt and DFT then relaxed. One cell's values scatter about the glass's. Springs kept the hot anions from pairing. So fast a quench leaves more disorder than a real glass has, and the composition may really crystallise or unmix. VASP then calculated the cells in r²SCAN+rVV10 at one k-point, without spin. A cell counts as relaxed if no force is over 0.15 eV/Å. A learned potential proposes how the ions follow a strain or a field, and directions in which it slides are pinned. That can leave one cell's modulus a fifth too high. The moduli are Voigt's averages, an upper bound. Neighbours are counted within 1.32 times the cation's usual distance to its three nearest anions, and their means are over the cations. The mean bond length averages each kind of bond's median. The formation energy is from the elements' crystals and molecules, whose runs had their own cutoff and k-meshes, with no correction. The electrons' responses are plain r²SCAN's. ε∞ is from our DFT code, by perturbation theory on a 3×3×3 mesh, with the cells as VASP had relaxed them. The ions' part of κ is VASP's, with Born charges from a finite field at one k-point. The spectrum is VASP's, of independent electrons on a 3×3×3 mesh, with the empty bands raised by HSE06's shift. Tauc's line is fitted where α is 30,000 to 200,000 per cm, and no gap is given where it ends well below the cells' lowest transitions. The index is at 633 nm, from our DFT code's ε∞, with that spectrum's dispersion.", "check_against_measurements": {"summary": "Against measurements on dense films and bulk glasses of oxides and oxynitrides, this method's mean error, and its root-mean-square error in a change, were: density 1% low and 5% (45 cases); Young's modulus 18% low and 21% (29 cases); index 1% high and 3% (34 cases); dielectric constant κ 3% low and 37% (76 cases); Tauc gap 13% low and 23% (31 cases, and 1 with no value). Over amorphous materials of all sorts, they were 1% high and 2% for 50 bond lengths, and 1% high and 13% for 53 coordination numbers. No formation energy or thermal conductivity was compared. Those cases had ε∞ from VASP's finite field at one k-point, so the index and κ with our DFT code's ε∞ haven't been compared with measurements.", "properties": {"density": {"bar": "met", "least_change_taken_as_resolved": "12%"}, "Young's modulus": {"bar": "missed, with an error in a change of 21% (23% among films), against a bar of 11% and 64% for predicting no change", "least_change_taken_as_resolved": "26%"}, "refractive index": {"bar": "missed, with an error in a change of 4.1% among films, against a bar of 3.5% and 19% for predicting no change", "least_change_taken_as_resolved": "7%"}, "dielectric constant κ": {"bar": "missed, with an error in a change of 37% (45% among films), against a bar of 15% and 90% for predicting no change", "least_change_taken_as_resolved": "57%"}, "mean bond length": {"bar": "missed, with an error in a change of 2.7% among films, against a bar of 2% and 22% for predicting no change", "least_change_taken_as_resolved": "4%"}, "mean coordination number": {"bar": "missed, with an error in a change of 13% (15% among films), against a bar of 10% and 69% for predicting no change", "least_change_taken_as_resolved": "17%"}}}, "atoms_in_the_cell": {"Ga": 10, "Hf": 7, "O": 65, "Sn": 18}, "density_g_per_cm3": 6.767, "youngs_modulus_gpa": 126.657, "mean_coordination": 5.657, "mean_bond_length_angstrom": 2.042, "formation_energy_ev_per_atom": -2.207, "static_dielectric_constant": 13.849, "refractive_index": 2.053, "tauc_gap_ev": 3.09, "bulk_modulus_gpa": 112.95, "shear_modulus_gpa": 48.228, "electronic_dielectric_constant": 4.066, "hse06_gap_between_levels_at_gamma_ev": 2.92, "failures": [], "structure_from_the_learned_potential": {"cubic_cell_side_angstrom": 10.806, "positions_angstrom": {"Ga": [[9.28, 2.837, 10.339], [7.718, 3.394, 7.788], [8.312, 3.574, 2.034], [9.033, 0.284, 1.824], [6.261, 8.454, 4.114], [6.434, 0.369, 5.663], [3.029, 9.445, 9.325], [2.684, 5.37, 0.773], [1.985, 8.826, 6.162], [6.324, 8.335, 9.082]], "Hf": [[9.128, 9.179, 5.737], [8.834, 1.942, 4.574], [10.729, 5.57, 1.471], [8.105, 8.004, 1.555], [5.778, 3.597, 4.287], [5.673, 3.398, 0.791], [2.862, 0.225, 1.04]], "O": [[3.762, 0.398, 9.747], [2.004, 1.73, 1.966], [3.62, 6.634, 1.919], [6.783, 2.168, 5.218], [6.544, 4.188, 2.522], [4.066, 4.597, 3.904], [9.268, 10.365, 7.257], [5.274, 6.982, 8.051], [5.749, 1.354, 0.517], [9.899, 9.213, 1.64], [1.73, 8.052, 9.469], [9.065, 0.969, 0.112], [7.498, 10.0, 1.836], [8.989, 3.896, 3.778], [1.618, 10.13, 2.478], [2.228, 7.071, 6.921], [6.147, 7.731, 2.328], [4.22, 2.679, 5.858], [9.533, 9.152, 9.667], [6.825, 5.374, 4.92], [10.632, 1.419, 5.45], [0.017, 6.307, 8.116], [8.9, 2.936, 6.475], [7.435, 1.75, 8.619], [6.413, 4.672, 7.477], [2.868, 9.825, 7.508], [1.123, 5.333, 10.517], [9.154, 6.329, 5.964], [7.699, 1.673, 2.681], [10.655, 6.561, 3.704], [4.86, 2.239, 2.891], [6.833, 10.129, 9.141], [4.61, 8.608, 10.066], [8.679, 5.977, 2.061], [1.634, 4.833, 2.312], [2.216, 8.091, 4.33], [3.552, 6.094, 10.046], [9.998, 3.731, 1.036], [10.11, 1.298, 2.957], [1.947, 2.586, 4.429], [3.676, 3.822, 1.021], [7.054, 8.507, 5.937], [4.974, 7.312, 4.953], [10.175, 1.841, 8.936], [6.99, 7.692, 10.712], [1.995, 2.101, 7.304], [2.031, 5.432, 4.994], [5.179, 3.084, 9.493], [5.779, 5.363, 10.76], [5.684, 10.283, 4.194], [9.712, 6.891, 0.052], [1.02, 7.463, 1.435], [7.638, 3.314, 0.317], [0.162, 8.323, 6.17], [7.781, 7.329, 8.128], [8.884, 4.299, 8.99], [8.142, 0.044, 5.019], [5.282, 0.455, 7.132], [3.175, 4.734, 7.866], [2.317, 10.642, 5.211], [10.475, 9.813, 4.256], [1.615, 10.179, 10.567], [8.188, 7.98, 3.753], [0.638, 4.24, 6.663], [4.397, 10.157, 1.811]], "Sn": [[6.546, 6.62, 6.52], [0.596, 8.479, 3.126], [5.965, 0.448, 2.355], [1.016, 0.733, 3.878], [3.418, 6.534, 3.975], [10.755, 2.42, 7.154], [4.94, 5.02, 8.889], [9.122, 6.285, 9.074], [2.56, 3.792, 6.106], [8.803, 0.096, 9.08], [5.101, 7.211, 0.672], [3.361, 0.825, 6.594], [5.626, 1.021, 9.291], [2.878, 3.272, 2.807], [0.408, 6.289, 6.027], [0.275, 8.673, 10.745], [1.939, 6.211, 8.762], [8.646, 5.932, 4.08]]}}, "structure_relaxed_by_dft": {"cubic_cell_side_angstrom": 10.793, "positions_angstrom": {"Ga": [[9.28, 2.826, 10.34], [7.708, 3.388, 7.757], [8.295, 3.871, 1.968], [8.97, 0.304, 1.823], [6.242, 8.425, 4.099], [6.442, 0.343, 5.669], [3.024, 9.444, 9.312], [2.7, 5.371, 0.786], [2.006, 8.822, 6.141], [6.311, 8.328, 9.064]], "Hf": [[9.137, 9.15, 5.717], [8.806, 1.938, 4.525], [10.752, 5.6, 1.496], [8.11, 7.999, 1.536], [5.77, 3.586, 4.314], [5.666, 3.36, 0.807], [2.859, 0.245, 1.019]], "O": [[3.754, 0.404, 9.731], [1.996, 1.734, 1.973], [3.646, 6.614, 1.94], [6.772, 2.158, 5.243], [6.475, 4.198, 2.533], [4.038, 4.582, 3.982], [9.311, 10.333, 7.253], [5.247, 6.976, 8.049], [5.73, 1.332, 0.517], [9.89, 9.196, 1.637], [1.721, 8.059, 9.443], [9.047, 0.962, 0.099], [7.462, 9.946, 1.787], [8.944, 3.899, 3.761], [1.629, 10.13, 2.462], [2.249, 7.058, 6.944], [6.15, 7.688, 2.318], [4.224, 2.681, 5.872], [9.481, 9.125, 9.68], [6.838, 5.362, 4.936], [10.612, 1.423, 5.413], [0.002, 6.318, 8.165], [8.899, 2.942, 6.441], [7.43, 1.743, 8.596], [6.386, 4.662, 7.458], [2.883, 9.816, 7.486], [1.148, 5.329, 10.509], [9.201, 6.372, 5.931], [7.631, 1.587, 2.719], [10.603, 6.566, 3.52], [4.832, 2.232, 2.912], [6.83, 10.115, 9.116], [4.608, 8.605, 10.061], [8.595, 5.881, 2.036], [1.66, 4.837, 2.333], [2.22, 8.079, 4.315], [3.575, 6.101, 10.046], [10.019, 3.784, 1.001], [10.088, 1.296, 2.942], [1.946, 2.594, 4.439], [3.68, 3.812, 1.032], [7.051, 8.489, 5.919], [4.956, 7.279, 4.968], [10.169, 1.84, 8.918], [6.996, 7.647, 10.681], [1.987, 2.078, 7.289], [1.97, 5.437, 4.994], [5.164, 3.061, 9.487], [5.792, 5.327, 10.747], [5.66, 10.246, 4.204], [9.697, 6.893, 0.094], [1.086, 7.475, 1.385], [7.634, 3.308, 0.329], [0.188, 8.314, 6.167], [7.768, 7.305, 8.094], [8.855, 4.302, 8.986], [8.15, 0.023, 5.027], [5.276, 0.452, 7.135], [3.177, 4.722, 7.862], [2.333, 10.633, 5.181], [10.474, 9.787, 4.246], [1.59, 10.201, 10.541], [8.179, 7.956, 3.728], [0.641, 4.241, 6.723], [4.376, 10.118, 1.791]], "Sn": [[6.494, 6.618, 6.511], [0.615, 8.478, 3.086], [5.936, 0.417, 2.365], [1.015, 0.738, 3.858], [3.396, 6.51, 3.978], [10.742, 2.4, 7.13], [4.936, 4.993, 8.886], [9.08, 6.284, 9.108], [2.552, 3.792, 6.101], [8.798, 0.093, 9.055], [5.103, 7.19, 0.664], [3.366, 0.826, 6.572], [5.621, 1.014, 9.269], [2.886, 3.262, 2.817], [0.431, 6.283, 6.114], [0.277, 8.684, 10.721], [1.948, 6.204, 8.783], [8.646, 5.936, 4.081]]}}, "run_times": ["r²SCAN response to a field in our DFT code, 4 runs (100 to 102 atoms): 32 to 34 s each on one H100."]}